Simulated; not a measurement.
{"formula": "Mg2Pd3", "space_group": "C2/m", "property": "electric field gradients and quadrupole couplings", "method": {"name": "r²SCAN", "program": "our DFT code", "known_error": "In our tests on 74 crystals, 83 quadrupole couplings of various elements lay typically 10% from the measured ones, and within 25% four times in five, though small ones can be far off."}, "notes": ["The gradients are for atoms at rest. Vzz is the tensor's principal value of largest size. A coupling is the size of eQVzz/h, for the isotope's tabulated quadrupole moment Q (Stone, IAEA, INDC(NDS)-0833, 2021). A site's number counts its element's sites in the structure's order.", "At Pd1, Pd2, Pd3 and Pd4, a coarser mesh of k-points may change the gradient by up to a quarter, or by 0.04 × 10²¹ V/m² where it is small."], "caution": "Some of these results are doubtful; see the notes after them.", "structure": {"cell": {"a": 14.36, "b": 4.211, "c": 5.474, "beta": 111.24}, "sites": [["Mg", "4i", 0.1982, 0, 0.1118], ["Mg", "4i", 0.4079, 0, 0.6692], ["Pd", "2a", 0, 0, 0], ["Pd", "2c", 0, 0, 0.5], ["Pd", "4i", 0.2051, 0, 0.6172], ["Pd", "4i", 0.3925, 0, 0.1639]], "relaxed_in": "r²SCAN", "starting_structure": "a guess, made by putting other elements into another crystal's structure, and relaxing or resizing it with learned potentials"}, "values": {"sites": {"Mg1": {"Vzz_1e21_V_per_m2": 0.52, "asymmetry": 0.04, "Vzz_axis": "at 89° to its shortest bond (to Pd)", "isotope": "25Mg", "quadrupole_coupling_size_MHz": 2.53, "highest_NQR_line_MHz": 0.758}, "Mg2": {"Vzz_1e21_V_per_m2": 0.2, "asymmetry": 0.88, "Vzz_axis": "along b", "isotope": "25Mg", "quadrupole_coupling_size_MHz": 0.975, "highest_NQR_line_MHz": 0.263}, "Pd1": {"Vzz_1e21_V_per_m2": -7.4, "asymmetry": 1.0, "isotope": "105Pd", "quadrupole_coupling_size_MHz": 118, "highest_NQR_line_MHz": 31.3}, "Pd2": {"Vzz_1e21_V_per_m2": -3.94, "asymmetry": 0.59, "isotope": "105Pd", "quadrupole_coupling_size_MHz": 62.9, "highest_NQR_line_MHz": 17.8}, "Pd3": {"Vzz_1e21_V_per_m2": 4.85, "asymmetry": 0.97, "isotope": "105Pd", "quadrupole_coupling_size_MHz": 77.4, "highest_NQR_line_MHz": 20.6}, "Pd4": {"Vzz_1e21_V_per_m2": -4.96, "asymmetry": 0.61, "isotope": "105Pd", "quadrupole_coupling_size_MHz": 79.2, "highest_NQR_line_MHz": 22.4}}}, "ground_state": {"method": "r²SCAN", "program": "our DFT code", "energy_above_hull_meV_per_atom": 0, "magnetic_order": "none"}, "notes_on_the_results": {"notes": ["The gradient at Pd1, Pd2, Pd3 and Pd4 is what is left of large parts that cancel. In our repeats of gradients over 0.3 × 10²¹ V/m² that passed our other checks, our DFT code's and VASP's sizes differed by over a quarter at 3 of 36 sites of Pd and 12 of 55 of Pt.", "Where the asymmetry is near 1, Vzz's sign and axis say little."]}, "run_times": {"this_property": ["Our DFT code, r²SCAN single point with electric field gradients, 2 runs (10 atoms): 22 s (1,296 k-points) and 34 s (2,560 k-points) on 16 vCPUs (AMD EPYC)."]}}